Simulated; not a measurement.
{"formula": "ZnNiSnF6", "space_group": "P312", "property": "piezoelectric response", "method": {"name": "r²SCAN+U (U = 2.4 eV on Ni), from the Berry phases and stresses of strained cells, the Born charges and the vibrations at Γ, at 0 K, with those charges from Berry phases, and with the electronic permittivity in HSE06, in its magnetic order and averaged over that order's domains", "program": "dft", "known_error": "In our tests of r²SCAN on three crystals like wurtzite, d₃₃ was 2 to 20% from the measured one, and a soft crystal's coefficients, or those whose electrons' and atoms' parts largely cancel, can be much further off; none of those tests was on a magnet."}, "notes": ["Perturbation theory here doesn't take r²SCAN with spin, so the electronic permittivity, on which k² and g rest in part, is HSE06's. In our tests HSE06's electronic permittivity was 5% below the measured one in MnO, and 7 to 25% below PBEsol+U's in four oxides.", "The coefficients are the independent ones of one structural domain, in Voigt's notation, with x along a and y in the plane of a and b. e is for a held strain, and d for a free crystal. Both change sign in the inverted crystal.", "The values leave out spin–orbit coupling.", "The remaining notes are on the crystal's structure and ground state.", "In our tests on five chlorides and bromides, the gap in r²SCAN with a U was up to 1.5 eV too narrow. We have tested no fluoride, whose gap may be several eV too narrow.", "r²SCAN+U can choose the wrong magnetic order, or give one to a crystal that really has none."], "structure": {"cell": {"a": 5.299, "c": 5.13}, "sites": [["Zn", "1a", 0, 0, 0], ["Ni", "1c", "1/3", "2/3", 0], ["Sn", "1f", "2/3", "1/3", 0.5], ["F", "6l", 0.0306, 0.3365, 0.7852]], "relaxed_in": "r²SCAN+U (U = 2.4 eV on Ni)", "starting_structure": "a calculated one from the Alexandria database"}, "values": {"largest_longitudinal_e_C_per_m2": 0.3, "largest_longitudinal_d_pC_per_N": 9.3, "largest_shear_d_pC_per_N": 20.8, "size_of_hydrostatic_d_pC_per_N": 0.0, "largest_longitudinal_g_mV_m_per_N": 59.4, "largest_thickness_coupling_k2_percent": 0.5, "largest_shear_thickness_coupling_k2_percent": 4.1, "largest_clamped_film_e31f_C_per_m2": 0.62, "largest_harvesting_figure_GPa": 2.6, "e_C_per_m2": {"e14": -0.22, "e22": 0.3}, "d_pC_per_N": {"d14": -13.3, "d22": 9.3}, "elastic_constants_GPa": {"C11": 122, "C12": 73.9, "C13": 64.8, "C33": 82.8, "C44": 31.8, "C15": 11.0}}, "ground_state": {"method": "r²SCAN+U", "program": "dft", "energy_above_hull_meV_per_atom": 50, "magnetic_order": "antiferromagnetic"}, "notes_on_the_results": {"notes": ["The longitudinal e is largest in size along the lattice's [1 −1 0], at +0.30 C/m². Of that, +0.02 comes from the electrons with the atoms held, and +0.28 from the atoms' shifts, to which the vibration at 93 cm⁻¹ (61% Sn and 27% F, by kinetic energy) gives +0.16.", "A plate's most nearly longitudinal thickness vibration has a coupling k² of up to 0.5%, with the plate's normal along the lattice's [1 −1 0]. Along it, the static permittivity with the cell held is 16.8, and the stiffness against stretching is 122 GPa. A shear thickness vibration's k² is up to 4.1%, with the normal along (x, y, z) = (0.92, 0.00, 0.40). Its motion is along (x, y, z) = (0.00, 1.00, 0.00), with an e of 0.33 C/m² in size and a stiffness at zero field of 17.3 GPa. The static permittivity along that normal is 17.2.", "In a film that its substrate holds in the plane, the transverse coefficient e₃₁,f, which is the charge on its faces for a stretch in the plane, is up to 0.62 C/m² in size, with the film's normal along the lattice's [1 −1 0]. With that normal, e₃₁,f is −0.62 C/m² for a stretch along (x, y, z) = (0.44, 0.76, 0.47), against −0.03 for one across that. Of the −0.62, −0.03 comes from the electrons with the atoms held, and −0.59 from the atoms' shifts. The harvesting figure e₃₁,f²/ε is up to 2.6 GPa, with the normal along the lattice's [1 −1 0], where the film's relative permittivity is 16.9.", "In size, the largest longitudinal d is 9.3 pC/N, along the lattice's [1 −1 0]. The largest voltage coefficient g of a plate with electrodes on its faces, which is d over the free crystal's permittivity, both along its normal, is 59.4 mV m/N, along the lattice's [1 −1 0]. The largest shear coefficient of any cut is 20.8 pC/N in size, with the field along (x, y, z) = (0.95, 0.00, 0.30), and the shear in a plane that contains the field. The crystal isn't polar, so an equal pressure on all sides gives no polarisation.", "For comparison, the crystal was relaxed again and calculated wholly in PBEsol, with a U of 6.2 eV on Ni. Its volume there is 0.2% smaller. Its gap on the k-mesh is then 3.37 eV. That gives a largest longitudinal e of 0.23 C/m² and d of 6.8 pC/N. That relaxation, and any run in PBEsol with phonons or Berry phases, count in this record's times, but not in its values."]}, "run_times": {"this_property": ["r²SCAN+U finite-difference Γ-point phonons with their ground state (18 atoms, 36 k-points, spin-polarised): 3.2 min on 16 vCPUs (AMD EPYC).", "r²SCAN+U single point with Berry-phase polarisation (18 atoms, 45 k-points, spin-polarised): 21 s on 4 vCPUs (AMD EPYC).", "r²SCAN+U single point with Berry-phase polarisation, 36 runs (18 atoms, spin-polarised): from 12 s to 23 s (both of those: 80 k-points) on 16 vCPUs (AMD EPYC), summing to 10 min.", "HSE06 single point (18 atoms, 12 k-points, spin-polarised): 19 s on 16 vCPUs (AMD EPYC).", "HSE06 DFPT permittivity and Born charges with their ground state (18 atoms, 12 k-points, further k-points of its own for the field's response, spin-polarised): 3.8 min on 16 vCPUs (AMD EPYC).", "PBEsol+U single point (18 atoms, 36 k-points, spin-polarised): 16 s on 4 vCPUs (AMD EPYC).", "PBEsol+U single point (18 atoms, 175 k-points, spin-polarised): 16 s on 16 vCPUs (AMD EPYC).", "PBEsol+U relaxation (18 atoms, 36 k-points, spin-polarised, 5 steps): 11 s on 16 vCPUs (AMD EPYC).", "PBEsol+U single point with band energies, 3 runs (18 atoms, 175 k-points, spin-polarised): from 20 s (bands at 36 k-points) to 33 s (bands at 110 k-points) on 16 vCPUs (AMD EPYC), summing to 77 s.", "PBEsol+U DFPT Γ-point phonons, permittivity and Born charges with their ground state (18 atoms, 36 k-points, further k-points of its own for the field's response, spin-polarised): 77 s on 16 vCPUs (AMD EPYC).", "PBEsol+U single point with Berry-phase polarisation, 5 runs (18 atoms, 80 k-points, spin-polarised): 21 to 28 s each on 4 vCPUs (AMD EPYC), summing to 2.0 min.", "PBEsol+U single point with Berry-phase polarisation, 4 runs (18 atoms, 80 k-points, spin-polarised): 12 to 26 s each on 16 vCPUs, summing to 66 s.", "Together these used 6.0 vCPU-hours."]}}